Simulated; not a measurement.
{"series": "XPS lines: CH₃ on the dangling bonds in a stack of SiO₂ on Si(001)", "what_changes": "the site. The atom with the hole differs too, as each member says", "about": "These values are gathered from the members' own records, and the series may have further members that aren't given here. A pair of members is compared in the methods that have both. The methods disagree on it if two put it in opposite orders, each by more than any stated margin, and it's otherwise too close to tell if one is within that margin. Signs are counted likewise. A percentage is null where the mean size is within the margin. Agreement between methods doesn't show that they're right.", "quantities": [{"quantity": "the added atom's C 1s binding energy from the valence edge of Si, in eV, with the defect in charge 0", "methods_and_checks": ["XPS binding energies by ΔSCF in VASP 6.6.1, with plane waves to 420 eV and PAW potentials, in the screened hybrid HSE06, the meta-GGA r²SCAN and the GGA PBEsol, each self-consistent. A binding energy is the total energy with one core electron taken from one atom, less the ground state's, with the atoms held. The valence electrons relax about the hole. The hole is spherical and has no spin, and the other core electrons are frozen, so there are no multiplets, spin–orbit splittings, satellites or widths. The structures were relaxed beforehand in our DFT code's HSE06. The runs have the one k-point (¼, ¼, ¼). The electron leaves the cell, and the hole's periodic images are removed by this study's own solution of Komsa and Pasquarello's model, with the layers' calculated optical permittivities. That leaves a lone hole at its nearest interface, with the thick layer on each side going on for ever, and with any layer of under 8.5 Å between them as it is. No layer has free carriers. The defect has the lowest form that a search found near its site, from starts that were built by rule or proposed by learned potentials. It's named as it was built, and its bonds show what it became. Only a few of the added and near atoms have a hole. Most near ones were picked for a bond to an added atom or for the largest change of their potential in our DFT code, so they aren't typical. Each charge has the spin that a search for lower electronic states found in our DFT code, and keeps it with the hole. Of the charges that stayed at the defect, those given are up to three that HSE06 has lowest as the Fermi level crosses the gap of Si, with the one at its top, and the neutral one of a bare O vacancy. None under −4 was tried, and those over +4 only for some impurities and added protons. The defect's own images are removed by that model too, with static permittivities, and its cell is lined up with the clean stack at the far atoms. Each binding energy is calculated as a difference from the same line in a gas, and put on an absolute scale by the measured C 1s at 290.91 eV in CH₄ (as given in Huang, J. Chem. Theory Comput., 20, 7990, 2024). A shift uses no measured value. The valence edge of Si is its bulk's, at the layer's middle in the clean stack, in each functional's own bands, and a crystal's includes spin–orbit coupling. Its distance from this cell's last filled level is our DFT code's, with r²SCAN's for PBEsol. A measurement from the Fermi level is higher by that level's height over the edge. Against measurements, this study's HSE06 values (r²SCAN's at metals) were off on average by 0.32 eV (28.4%) in 55 shifts of atoms at interfaces or defects (with the right sign in 50 of the 51 of 0.3 eV or more), 0.33 eV (12.1%) in 16 shifts between layers (with the right sign in 16 of the 16 of 0.3 eV or more) and 0.42 eV (42% of a typical shift of 1 eV) in 38 lines counted from another element's or from a metal's Fermi level. Our marks are 25% with nine right signs in ten for each of the first two groups, and 0.5 eV for the third. By those, the first misses. Without GeO₂'s values, whose miss led us to change Ge's PAW file, the first group was 0.29 eV (26.6%) off, and the first misses. 49 more measured values have no calculated one. A measured peak's assignment to a bonding is itself often inferred, and some were measured on another shell, as Ga's and Ge's 3d. As a test of the frozen core, HSE06's shifts between gas molecules were set against all-electron ΔSCF in PySCF: C 1s was, on average over 6 shifts, 0.09 eV (2%) off, mostly too large. Each value is one atom's, in one small model, and atoms of one bonding differ by a few tenths of an eV in a glass. The core is frozen but for the hole."], "members": [{"member": "a dangling bond on O, backed by one Si, with CH₃ (built at H141), 4.8 Å into the amorphous SiO₂ from interface 1: C259, added, with bonds to three H and one O", "HSE06": 285.85, "r²SCAN": 286.12, "PBEsol": 286.16}, {"member": "a dangling bond on Si, backed by three O, with CH₃ (built at H139), 2.8 Å into the amorphous SiO₂ from interface 1: C259, added, with bonds to three H and one Si", "HSE06": 283.49, "r²SCAN": 283.75, "PBEsol": 283.95}, {"member": "a dangling bond on Si, backed by three Si (a model of the Pb1 centre), with CH₃ (built at H136), 0.5 Å into the amorphous SiO₂ from interface 2: C259, added, with bonds to three H and one Si", "HSE06": 283.06, "r²SCAN": 283.31, "PBEsol": 283.48}], "agreement": {"margin": 0.1, "all methods": {"on_each_member's_sign": {"agree": 3, "disagree": 0}, "on_each_pair's_order": {"agree": 3, "disagree": 0}}, "r²SCAN against HSE06": {"on_each_member's_sign": {"agree": 3, "disagree": 0}, "on_each_pair's_order": {"agree": 3, "disagree": 0}, "mean_difference": 0.26, "mean_absolute_difference_as_percent_of_the_mean_size": 0.1, "mean_absolute_difference_in_changes_between_members_as_percent_of_their_mean_size": 0.7}, "PBEsol against HSE06": {"on_each_member's_sign": {"agree": 3, "disagree": 0}, "on_each_pair's_order": {"agree": 3, "disagree": 0}, "mean_difference": 0.397, "mean_absolute_difference_as_percent_of_the_mean_size": 0.1, "mean_absolute_difference_in_changes_between_members_as_percent_of_their_mean_size": 5.4}}}, {"quantity": "the change that the defect makes in an atom's O 1s binding energy, in eV, with the defect in charge 0", "methods_and_checks": ["XPS binding energies by ΔSCF in VASP 6.6.1, with plane waves to 420 eV and PAW potentials, in the screened hybrid HSE06, the meta-GGA r²SCAN and the GGA PBEsol, each self-consistent. A binding energy is the total energy with one core electron taken from one atom, less the ground state's, with the atoms held. The valence electrons relax about the hole. The hole is spherical and has no spin, and the other core electrons are frozen, so there are no multiplets, spin–orbit splittings, satellites or widths. The structures were relaxed beforehand in our DFT code's HSE06. The runs have the one k-point (¼, ¼, ¼). The electron leaves the cell, and the hole's periodic images are removed by this study's own solution of Komsa and Pasquarello's model, with the layers' calculated optical permittivities. That leaves a lone hole at its nearest interface, with the thick layer on each side going on for ever, and with any layer of under 8.5 Å between them as it is. No layer has free carriers. The defect has the lowest form that a search found near its site, from starts that were built by rule or proposed by learned potentials. It's named as it was built, and its bonds show what it became. Only a few of the added and near atoms have a hole. Most near ones were picked for a bond to an added atom or for the largest change of their potential in our DFT code, so they aren't typical. Each charge has the spin that a search for lower electronic states found in our DFT code, and keeps it with the hole. Of the charges that stayed at the defect, those given are up to three that HSE06 has lowest as the Fermi level crosses the gap of Si, with the one at its top, and the neutral one of a bare O vacancy. None under −4 was tried, and those over +4 only for some impurities and added protons. The defect's own images are removed by that model too, with static permittivities, and its cell is lined up with the clean stack at the far atoms. Each binding energy is calculated as a difference from the same line in a gas, and put on an absolute scale by the measured O 1s at 539.9 eV in H₂O (as given in Huang, J. Chem. Theory Comput., 20, 7990, 2024). A shift uses no measured value. The valence edge of Si is its bulk's, at the layer's middle in the clean stack, in each functional's own bands, and a crystal's includes spin–orbit coupling. Its distance from this cell's last filled level is our DFT code's, with r²SCAN's for PBEsol. A measurement from the Fermi level is higher by that level's height over the edge. Against measurements, this study's HSE06 values (r²SCAN's at metals) were off on average by 0.32 eV (28.4%) in 55 shifts of atoms at interfaces or defects (with the right sign in 50 of the 51 of 0.3 eV or more), 0.33 eV (12.1%) in 16 shifts between layers (with the right sign in 16 of the 16 of 0.3 eV or more) and 0.42 eV (42% of a typical shift of 1 eV) in 38 lines counted from another element's or from a metal's Fermi level. Our marks are 25% with nine right signs in ten for each of the first two groups, and 0.5 eV for the third. By those, the first misses. Without GeO₂'s values, whose miss led us to change Ge's PAW file, the first group was 0.29 eV (26.6%) off, and the first misses. 49 more measured values have no calculated one. A measured peak's assignment to a bonding is itself often inferred, and some were measured on another shell, as Ga's and Ge's 3d. Of the shifts in the first two groups, O's 12 were 0.50 eV (32.1%) off. As a test of the frozen core, HSE06's shifts between gas molecules were set against all-electron ΔSCF in PySCF: O 1s was, on average over 15 shifts, 0.02 eV (1%) off. Each value is one atom's, in one small model, and atoms of one bonding differ by a few tenths of an eV in a glass. The core is frozen but for the hole."], "members": [{"member": "a dangling bond on O, backed by one Si, with CH₃ (built at H141), 4.8 Å into the amorphous SiO₂ from interface 1: O140, bonded to the added C, with bonds to one C and one Si", "HSE06": -0.19, "r²SCAN": -0.17, "PBEsol": -0.08}, {"member": "a dangling bond on O, backed by one Si, with CH₃ (built at H141), 4.8 Å into the amorphous SiO₂ from interface 1: O251, 4.1 Å from the defect's centre, with bonds to two Si", "HSE06": -0.33, "r²SCAN": -0.33, "PBEsol": -0.32}, {"member": "a dangling bond on Si, backed by three O, with CH₃ (built at H139), 2.8 Å into the amorphous SiO₂ from interface 1: O241, 2.7 Å from the defect's centre, with bonds to two Si", "HSE06": -0.2, "r²SCAN": -0.2, "PBEsol": -0.2}, {"member": "a dangling bond on Si, backed by three Si (a model of the Pb1 centre), with CH₃ (built at H136), 0.5 Å into the amorphous SiO₂ from interface 2: O215, 3.2 Å from the defect's centre, with bonds to two Si", "HSE06": -0.02, "r²SCAN": -0.02, "PBEsol": -0.01}], "agreement": {"margin": 0.1, "all methods": {"on_each_member's_sign": {"agree": 2, "disagree": 0, "too_close_to_tell": 2}, "on_each_pair's_order": {"agree": 4, "disagree": 0, "too_close_to_tell": 2}}, "r²SCAN against HSE06": {"on_each_member's_sign": {"agree": 3, "disagree": 0, "too_close_to_tell": 1}, "on_each_pair's_order": {"agree": 5, "disagree": 0, "too_close_to_tell": 1}, "mean_difference": 0.005, "mean_absolute_difference_as_percent_of_the_mean_size": 2.7, "mean_absolute_difference_in_changes_between_members_as_percent_of_their_mean_size": 6.4}, "PBEsol against HSE06": {"on_each_member's_sign": {"agree": 2, "disagree": 0, "too_close_to_tell": 2}, "on_each_pair's_order": {"agree": 4, "disagree": 0, "too_close_to_tell": 2}, "mean_difference": 0.0325, "mean_absolute_difference_as_percent_of_the_mean_size": 17.6, "mean_absolute_difference_in_changes_between_members_as_percent_of_their_mean_size": 35.1}}}, {"quantity": "the change that the defect makes in an atom's Si 2p binding energy, in eV, with the defect in charge 0", "methods_and_checks": ["XPS binding energies by ΔSCF in VASP 6.6.1, with plane waves to 420 eV and PAW potentials, in the screened hybrid HSE06, the meta-GGA r²SCAN and the GGA PBEsol, each self-consistent. A binding energy is the total energy with one core electron taken from one atom, less the ground state's, with the atoms held. The valence electrons relax about the hole. The hole is spherical and has no spin, and the other core electrons are frozen, so there are no multiplets, spin–orbit splittings, satellites or widths. The structures were relaxed beforehand in our DFT code's HSE06. The runs have the one k-point (¼, ¼, ¼). The electron leaves the cell, and the hole's periodic images are removed by this study's own solution of Komsa and Pasquarello's model, with the layers' calculated optical permittivities. That leaves a lone hole at its nearest interface, with the thick layer on each side going on for ever, and with any layer of under 8.5 Å between them as it is. No layer has free carriers. The defect has the lowest form that a search found near its site, from starts that were built by rule or proposed by learned potentials. It's named as it was built, and its bonds show what it became. Only a few of the added and near atoms have a hole. Most near ones were picked for a bond to an added atom or for the largest change of their potential in our DFT code, so they aren't typical. Each charge has the spin that a search for lower electronic states found in our DFT code, and keeps it with the hole. Of the charges that stayed at the defect, those given are up to three that HSE06 has lowest as the Fermi level crosses the gap of Si, with the one at its top, and the neutral one of a bare O vacancy. None under −4 was tried, and those over +4 only for some impurities and added protons. The defect's own images are removed by that model too, with static permittivities, and its cell is lined up with the clean stack at the far atoms. Each binding energy is calculated as a difference from the same line in a gas, and put on an absolute scale by the measured Si 2p at 107.3 eV in SiH₄ (as given in Ozaki, arXiv:1607.05544, 2016). A shift uses no measured value. The valence edge of Si is its bulk's, at the layer's middle in the clean stack, in each functional's own bands, and a crystal's includes spin–orbit coupling. Its distance from this cell's last filled level is our DFT code's, with r²SCAN's for PBEsol. A measurement from the Fermi level is higher by that level's height over the edge. Against measurements, this study's HSE06 values (r²SCAN's at metals) were off on average by 0.32 eV (28.4%) in 55 shifts of atoms at interfaces or defects (with the right sign in 50 of the 51 of 0.3 eV or more), 0.33 eV (12.1%) in 16 shifts between layers (with the right sign in 16 of the 16 of 0.3 eV or more) and 0.42 eV (42% of a typical shift of 1 eV) in 38 lines counted from another element's or from a metal's Fermi level. Our marks are 25% with nine right signs in ten for each of the first two groups, and 0.5 eV for the third. By those, the first misses. Without GeO₂'s values, whose miss led us to change Ge's PAW file, the first group was 0.29 eV (26.6%) off, and the first misses. 49 more measured values have no calculated one. A measured peak's assignment to a bonding is itself often inferred, and some were measured on another shell, as Ga's and Ge's 3d. Of the shifts in the first two groups, Si's 36 were 0.20 eV (10.8%) off. As a test of the frozen core, HSE06's shifts between gas molecules were set against all-electron ΔSCF in PySCF: Si 2p was, on average over 5 shifts, 0.26 eV (12%) too large. Each value is one atom's, in one small model, and atoms of one bonding differ by a few tenths of an eV in a glass. The core is frozen but for the hole."], "members": [{"member": "a dangling bond on Si, backed by three O, with CH₃ (built at H139), 2.8 Å into the amorphous SiO₂ from interface 1: Si138, bonded to the added C, with bonds to three O and one C", "HSE06": -0.3, "r²SCAN": -0.29, "PBEsol": -0.28}, {"member": "a dangling bond on Si, backed by three Si (a model of the Pb1 centre), with CH₃ (built at H136), 0.5 Å into the amorphous SiO₂ from interface 2: Si7, bonded to the added C, with bonds to three Si and one C", "HSE06": -0.15, "r²SCAN": -0.15, "PBEsol": -0.12}], "agreement": {"margin": 0.1, "all methods": {"on_each_member's_sign": {"agree": 2, "disagree": 0}, "on_each_pair's_order": {"agree": 1, "disagree": 0}}, "r²SCAN against HSE06": {"on_each_member's_sign": {"agree": 2, "disagree": 0}, "on_each_pair's_order": {"agree": 1, "disagree": 0}, "mean_difference": 0.005, "mean_absolute_difference_as_percent_of_the_mean_size": 2.2, "mean_absolute_difference_in_changes_between_members_as_percent_of_their_mean_size": 6.7}, "PBEsol against HSE06": {"on_each_member's_sign": {"agree": 2, "disagree": 0}, "on_each_pair's_order": {"agree": 1, "disagree": 0}, "mean_difference": 0.025, "mean_absolute_difference_as_percent_of_the_mean_size": 11.1, "mean_absolute_difference_in_changes_between_members_as_percent_of_their_mean_size": 6.7}}}]}